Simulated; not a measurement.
{"formula": "Pd3Sn2", "space_group": "Ibam", "property": "optical response and colour of a metal", "method": {"name": "r²SCAN", "program": "dft", "known_error": "In our tests on 21 metals, its reflectance near 633 nm missed the measured one by 4 percentage points in the median, but by 19 to 28 in copper, TiN and AuAl₂, and in an earlier test by 38 in VN."}, "notes": ["The spectrum is that of independent particles, without local fields or spin–orbit coupling. The free electrons' damping isn't calculated, but taken as 0.1 eV. The transitions between bands are smeared by 0.1 eV, and their lifetimes, which would smooth peaks and dips, are left out.", "A reflectance is a flat surface's at normal incidence, and the colour is that of its mirror reflection in daylight. They and ε are means over polarisations. The film is free-standing and has that mean ε, and the sunlight is AM1.5G. The sphere is far smaller than the wavelength, and a value for a range is a mean over photon energy.", "The lowest plasmon is taken as the first energy at which ε₁ rises through zero with an ε₂ under 2, or under 5 if that zero is sharp. The strongest peak of energy loss can lie far higher. Over 8 eV ε₁ often grazes zero, so the plasmon can be many eV wide, and another zero could have counted. Its energy hasn't been tested against measurement."], "caution": "The crystal's structure or ground state is in some doubt; see the notes after the results.", "structure": {"cell": {"a": 6.612, "b": 10.728, "c": 5.286}, "sites": [["Pd", "4a", 0, 0, 0.25], ["Pd", "8j", 0.1444, 0.4027, 0], ["Sn", "8j", 0.2524, 0.1609, 0]], "relaxed_in": "r²SCAN", "starting_structure": "a calculated one from the Alexandria database"}, "values": {"unscreened_plasma_energy_of_free_electrons_eV": 4.8, "least_unscreened_plasma_energy_over_polarisations_eV": 4.29, "polarisation_of_plasmon_and_onset": "along b", "lowest_plasmon_eV": 12.52, "interband_onset_eV": null, "reflectance_percent": {"450 nm": 56, "550 nm": 58, "633 nm": 59, "650 nm": 61}, "permittivity_at_633_nm": {"ε1": -5.9, "ε2": 16}, "interband_ε2": {"0.5 eV": 121, "0.75 eV": 56, "1 eV": 37, "1.25 eV": 32, "1.5 eV": 22, "2 eV": 16, "3 eV": 12, "5 eV": 5.8}, "plasmonic_quality_−ε1/ε2_at_633_nm": 0.36, "colour_CIELAB": {"L*": 81, "a*": 0, "b*": 2, "C*": 2}, "sunlight_absorbed_by_an_opaque_piece_percent": 33, "daylight_through_a_10_nm_film_percent": 25, "width_of_hyperbolic_range_eV": 0.0, "absorption_of_a_small_sphere_in_water_um2_per_um3": {"400 to 700 nm": 18, "700 to 1350 nm": 4.2}, "mean_interband_ε2_from_800_to_2500_nm": 47}, "ground_state": {"method": "r²SCAN", "program": "dft", "energy_above_hull_meV_per_atom": 95, "magnetic_order": "none"}, "notes_on_the_results": {"notes": ["The free electrons' plasma energy is 4.80 eV (4.9 along a, 5.2 along b and 4.3 along c). The plasmon is given for light polarised along b, where the crystal conducts best. That polarisation's ε₁ first rises through zero at 9.28 eV, but with an ε₂ of 2.5 that is too damped to count as a plasmon. With such a loss a zero counts only if its width is under a fifth of its energy, and this one's width is 4.09 eV. The lowest zero that is sharp, or has little loss, is the plasmon at 12.52 eV.", "For light polarised along b, the ε₂ of the transitions between bands is already over 1 at 0.3 eV, the lowest energy that is looked at, so no onset is given. A clear window, in which it stays under 1 just above the plasmon, is looked for only where the plasmon lies under 5 eV.", "At 633 nm, depending on the polarisation, it reflects 57% along a, 60% along b and 60% along c, a contrast of 3 points.", "The absorption of a small sphere of it in water has no strong, clear peak between 0.5 and 5 eV, but rises to 86 μm² per μm³ by 5 eV. The sphere's plasmon needs ε₁ near −3.5 and a small ε₂.", "From 7.52 eV to 8 eV, the highest that is looked at, ε₁ is negative for one polarisation and positive for another. But to count as hyperbolic it has to be larger in size than ε₂ in both, and no such range is 0.05 eV wide. Within that stretch it comes nearest at 7.92 eV, where ε is 0.34 + 2.7i along a, −0.21 + 2.9i along b and −0.35 + 2.4i along c.", "The remaining notes are on the crystal's structure and ground state.", "Another structure of this formula, one built by analogy with a form of Ni₃Sn₂, in space group Pnma, lies 80 meV per atom below the crystal."]}, "run_times": {"this_property": ["r²SCAN single point with independent-particle optics (10 atoms, 320 k-points, 160-point k-mesh for the optics, 170 bands, k·p interpolation between the k-points): 4.0 min on 4 vCPUs (Intel Xeon)."]}}